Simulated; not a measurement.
{"series": "Capture at the (+2/+1) level of Ga_Zn in crystalline InGaZnO₄, with Ga and Zn ordered in rows, alone and with a neighbouring defect", "what_changes": "the neighbour", "about": "These values are gathered from the members' own records, and the series may have further members that aren't given here. A pair of members is compared in the methods that have both. The methods disagree on it if two put it in opposite orders, each by more than any stated margin, and it's otherwise too close to tell if one is within that margin. Signs are counted likewise. A percentage is null where the mean size is within the margin. Agreement between methods doesn't show that they're right.", "quantities": [{"quantity": "the level above the valence band, in eV", "methods_and_checks": ["DFT, in supercells of 120 to 224 sites, with the screened hybrid HSE06, r²SCAN with 1/ε∞ of exact exchange (DD-r²SCAN), the middle-range hybrid HISS and plain r²SCAN. Each has its own band edges and its own curves, along the line between the two charges' minima. A small v is a vacancy. HSE06's levels passed their lab check, missing 55 measured ones, mostly in Si, Ge and GaN, by 0.13 eV on average (10% of the gap), while HISS's and r²SCAN's failed it. HSE06's differences within a host missed by 0.14 eV, nearly their own mean size, its only three in oxides were about 0.4 eV too shallow, and no gate oxide or silicon nitride was checked."], "members": [{"member": "Ga_Zn–v_In", "note": "It lies on site 1 of In's 2 kinds (6 O at a mean 2.19 Å in the crystal). Its own record has further notes. It's outside the gap in r²SCAN. The search for starts, in HSE06 or r²SCAN, met a state well under its own lowest Ga_Zn–v_In(+2), at this charge or another, in which the host had rearranged further or another defect had formed. That state wasn't taken as a start.", "HSE06": 0.6, "DD-r²SCAN": 1.28, "HISS": 1.18, "r²SCAN": -0.13}, {"member": "Ga_Zn–v_Zn", "note": "+1 is never the stable charge.", "HSE06": 1.04, "DD-r²SCAN": 1.61, "HISS": 1.58, "r²SCAN": 0.08}], "agreement": {"margin": 0.03, "all methods": {"on_each_member's_sign": {"agree": 1, "disagree": 1}, "on_each_pair's_order": {"agree": 1, "disagree": 0}}, "DD-r²SCAN against HSE06": {"on_each_member's_sign": {"agree": 2, "disagree": 0}, "on_each_pair's_order": {"agree": 1, "disagree": 0}, "mean_difference": 0.625, "mean_absolute_difference_as_percent_of_the_mean_size": 76.2, "mean_absolute_difference_in_changes_between_members_as_percent_of_their_mean_size": 25.0}, "HISS against HSE06": {"on_each_member's_sign": {"agree": 2, "disagree": 0}, "on_each_pair's_order": {"agree": 1, "disagree": 0}, "mean_difference": 0.56, "mean_absolute_difference_as_percent_of_the_mean_size": 68.3, "mean_absolute_difference_in_changes_between_members_as_percent_of_their_mean_size": 9.1}, "r²SCAN against HSE06": {"on_each_member's_sign": {"agree": 1, "disagree": 1}, "on_each_pair's_order": {"agree": 1, "disagree": 0}, "mean_difference": -0.845, "mean_absolute_difference_as_percent_of_the_mean_size": 103.0, "mean_absolute_difference_in_changes_between_members_as_percent_of_their_mean_size": 52.3}}}, {"quantity": "the mean of the two charges' relaxation energies, in eV", "methods_and_checks": ["DFT, in supercells of 120 to 224 sites, with the screened hybrid HSE06, r²SCAN with 1/ε∞ of exact exchange (DD-r²SCAN), the middle-range hybrid HISS and plain r²SCAN. Each has its own band edges and its own curves, along the line between the two charges' minima. A small v is a vacancy. These missed their lab check: 20 in HSE06, mostly in GaN, were too large by 0.17 eV on average (53% of their mean), as an offset and not a factor, though changes within a host were good to 28%."], "members": [{"member": "Ga_Zn–v_In", "note": "It lies on site 1 of In's 2 kinds (6 O at a mean 2.19 Å in the crystal). Its own record has further notes. HSE06's and r²SCAN's rest on an extended curve.", "HSE06": 1.1, "DD-r²SCAN": 1.22, "HISS": 1.31}, {"member": "Ga_Zn–v_Zn", "note": "+1 is never the stable charge. r²SCAN's rests on an extended curve.", "HSE06": 1.44, "DD-r²SCAN": 1.55, "HISS": 1.64, "r²SCAN": 1.16}]}, {"quantity": "the classical barrier to capturing an electron, in eV, where the level is in the gap and the curves give one under 2.5", "methods_and_checks": ["DFT, in supercells of 120 to 224 sites, with the screened hybrid HSE06, r²SCAN with 1/ε∞ of exact exchange (DD-r²SCAN), the middle-range hybrid HISS and plain r²SCAN. Each has its own band edges and its own curves, along the line between the two charges' minima. A small v is a vacancy. These missed their lab check: half of 16 in HSE06 were 0.12 to 2.3 eV where the measured activation energy is under 0.09, so a high one doesn't show that the real capture is slow."], "members": [{"member": "Ga_Zn–v_In", "note": "It lies on site 1 of In's 2 kinds (6 O at a mean 2.19 Å in the crystal). Its own record has further notes. HSE06's and DD-r²SCAN's rest on an extended curve."}, {"member": "Ga_Zn–v_Zn", "note": "+1 is never the stable charge. r²SCAN's rests on an extended curve.", "HSE06": 0.03, "HISS": 0.09, "r²SCAN": 0.03}]}, {"quantity": "the classical barrier to capturing a hole, in eV, where the level is in the gap and the curves give one under 2.5", "methods_and_checks": ["DFT, in supercells of 120 to 224 sites, with the screened hybrid HSE06, r²SCAN with 1/ε∞ of exact exchange (DD-r²SCAN), the middle-range hybrid HISS and plain r²SCAN. Each has its own band edges and its own curves, along the line between the two charges' minima. A small v is a vacancy. These missed their lab check: half of 16 in HSE06 were 0.12 to 2.3 eV where the measured activation energy is under 0.09, so a high one doesn't show that the real capture is slow."], "members": [{"member": "Ga_Zn–v_In", "note": "It lies on site 1 of In's 2 kinds (6 O at a mean 2.19 Å in the crystal). Its own record has further notes. HSE06's and DD-r²SCAN's rest on an extended curve.", "HSE06": 0.05, "DD-r²SCAN": 0.0, "HISS": 0.0}, {"member": "Ga_Zn–v_Zn", "note": "+1 is never the stable charge. DD-r²SCAN's and r²SCAN's rest on an extended curve.", "HSE06": 0.02, "DD-r²SCAN": 0.01, "HISS": 0.0}]}]}